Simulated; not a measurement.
{"formula": "SiC", "space_group": "R3m", "property": "Bader charges", "method": {"name": "r²SCAN, with Bader's analysis of the density", "program": "our DFT code", "known_error": "In our tests on over 100 crystals, our DFT code's and VASP's mean charges of an element differed by 0.01 e in the median, and by about 0.3 e at most, in perchlorates, where our DFT code's match a calculation with all the electrons."}, "notes": ["A Bader charge is not an oxidation state: in a salt it's usually smaller, and in an alloy it also counts how the atoms share the space.", "Our own script averages the atoms' charges, and gives any maximum of the density on a bond between two like atoms of a non-metal or metalloid to those atoms.", "The remaining notes are on the crystal's structure and ground state.", "The gap in r²SCAN is typically 20 to 30% too narrow, by our tests."], "caution": "The crystal's structure or ground state is in some doubt; see the notes after the results.", "structure": {"cell": {"a": 3.078, "c": 37.774}, "sites": [["Si", "3a", 0, 0, 0], ["Si", "3a", 0, 0, 0.1334], ["Si", "3a", 0, 0, 0.2668], ["Si", "3a", 0, 0, 0.5334], ["Si", "3a", 0, 0, 0.7334], ["C", "3a", 0, 0, 0.05], ["C", "3a", 0, 0, 0.1834], ["C", "3a", 0, 0, 0.3167], ["C", "3a", 0, 0, 0.5835], ["C", "3a", 0, 0, 0.7835]], "relaxed_in": "r²SCAN", "starting_structure": "a calculated one from the Materials Project"}, "values": {"mean_charges_e": {"Si": 2.88, "C": -2.88}, "mean_basin_volumes_Å3": {"Si": 4.3, "C": 16.4}}, "ground_state": {"method": "r²SCAN", "program": "our DFT code", "energy_above_hull_meV_per_atom": 0, "magnetic_order": "none"}, "notes_on_the_results": {"notes": ["The remaining notes are on the crystal's structure and ground state.", "Another structure of this formula is level with the crystal within the error of its estimate. The estimate rests on a stored DFT result in VASP's r²SCAN, shifted by a fit to the scale of our DFT code's r²SCAN. Only the shift depends on a structure that a learned potential relaxed."]}, "run_times": {"this_property": ["Our DFT code, r²SCAN single point with Bader charges (10 atoms, 361 k-points): 16 s on 4 vCPUs (Intel Xeon)."]}}